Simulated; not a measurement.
{"material": "amorphous SiO₂/largely crystalline HfO₂ with an oxide layer of 75% Gd and 25% Li", "family": "dipole layers between amorphous silica and largely crystalline hafnia", "design": {"dopant": "Gd", "codopant": "Li", "share": 25}, "added_cations_1e14_per_cm2": {"Gd": 5.44, "Li": 1.81}, "method": "Learned potentials made this structure. NEP89 quenched the two films, and PET-MAD relaxed them, and then, with every mass set to 25 u, melted the middle of the stack at 5000 K, held it at 3200 K for 4.5 ps, cooled it to 1400 K in 9 ps and then to 100 K, and relaxed it. r²SCAN in VASP at 420 eV (PAW, Γ point, dipole correction) then relaxed it for up to 12 steps, towards 0.12 eV/Å. Atoms tagged 0 stayed where the potentials put them, and those tagged 2 moved as one body. A threshold shift is the vacuum step of a blank, which is the same stack with a layer of HfO₂, less this stack's. The learned potential is poor for open 4f shells, so it melted Y in place of Gd, and only the DFT relaxation tells the two apart. There Gd is trivalent, with its 4f electrons held in the core, so their levels are left out of the gap. Our DFT code has no PAW file of Eu, Gd or Yb with 4f in the core, so VASP calculated these cells. The undoped ones are our DFT code's.", "check_against_measurements": "This method missed its check: for six elements, differences between mean shifts were 0.32 V off, where 0.25 was allowed and predicting no change gives 0.44. That supports a large change's direction, and not its size. The other quantities are unchecked. Measured with Gd alone, in other stacks: about −0.35 V from a cap of unknown dose, though +0.11 V without the gate's silicon overlayer (Caraveo-Frescas et al., Applied Physics Letters, 2012). No measured shift was compared for Li.", "limits": "There is no silicon channel, gate metal or fixed charge, and the layer was put at the interface by hand. The potentials have no explicit long-range electrostatics. PET-MAD's energies favour large dipoles more than r²SCAN's do, so it probably exaggerates differences between layers. The slab's free faces can set its gap. The melt's height is fixed by an assumed volume for each oxide, which the added thickness mostly repeats.", "note": "This is one small glass. Its step scatters from glass to glass by 0.6 to 1.2 V, depending on the layer, so only the mean of many is a prediction. A state's shares are of its weight inside VASP's PAW spheres, and another division would give other shares.", "zero_of_the_shifts": "The blank only adds HfO₂ to HfO₂, which should shift nothing, yet its vacuum step lies 0.26 ± 0.05 V from that of the stack with no layer, for an unknown cause. So the zero of these shifts is unsure by about that much, and those from the blank were mostly more negative than the measured ones.", "threshold_shift_of_all_cells_V": {"mean": -0.629, "standard_error": 0.085, "cells": 126, "mean_from_the_stack_with_no_layer": -0.366}, "r2SCAN": {"vacuum_step_hafnia_less_silica_eV": -0.323, "slab_gap_eV": 4.425, "highest_filled_state_shares": {"Si": 0.0, "O": 0.92, "Hf": 0.07, "Gd": 0.01, "Li": 0.0}, "lowest_empty_state_shares": {"Si": 0.02, "O": 0.19, "Hf": 0.68, "Gd": 0.1, "Li": 0.0}, "threshold_shift_V": -1.371, "largest_force_left_eV_per_angstrom": 0.304, "dopants": {"Gd": {"effective_coordination_number": 5.28, "oxygen_bond_angstrom": 2.287, "share_of_its_oxygens_on_Si": 0.7, "share_of_its_oxygens_on_Hf": 0.41}, "Li": {"effective_coordination_number": 3.46, "oxygen_bond_angstrom": 2.058, "share_of_its_oxygens_on_Si": 1.0, "share_of_its_oxygens_on_Hf": 0.0}}, "Si_O_Si_bridges": 39, "oxygens_on_one_Si": 18, "O_O_bonds": 0}, "structure_from_the_learned_potentials": {"cell_angstrom": [10.5, 10.5, 29.0], "elements": "Si O O O O O Si O O O O O Si Si O Si O O O Si O O O Si O Si Si Si O O Si Si O Si Si Si O O O Si Si O Si O O Si O O O O O Si O Si O O O O Si O Si O Si O O O O O O O O O O O O O O O Hf Hf O O O O O Hf Hf Hf Hf O O O O O O O Hf O Hf Hf O Hf O Hf Hf O O O O O Hf O O O O O O Hf O O O Hf O O Hf Hf O Hf O O Hf O Hf Hf O Hf O O O O O O Hf Hf Gd O O Gd O Gd O O Li O Gd O O Gd Gd O Li O", "tags": "110111110011111110000100100001110110001000001000001010101010001011100111111222121221212111212211212222212221112112122112121111122212212211122211111111111111111111", "positions_angstrom": [[10.451, 3.114, 11.379], [0.917, 6.481, 12.064], [5.498, 1.942, 7.862], [5.35, 7.807, 11.944], [6.599, 4.237, 11.237], [3.576, 8.118, 9.886], [2.62, 6.917, 9.474], [1.45, 3.165, 18.751], [8.62, 5.064, 6.762], [3.021, 6.167, 8.069], [3.128, 1.446, 12.5], [5.517, 3.667, 13.618], [4.925, 8.624, 10.633], [6.454, 3.047, 12.409], [2.688, 4.773, 13.158], [6.231, 6.031, 16.066], [7.835, 6.278, 12.015], [2.45, 4.68, 5.86], [6.457, 4.384, 8.091], [3.416, 8.642, 6.323], [3.221, 0.674, 7.502], [8.103, 5.73, 9.4], [1.993, 8.897, 7.119], [6.089, 3.212, 7.04], [10.156, 7.674, 15.114], [8.752, 9.887, 7.384], [2.376, 6.126, 6.554], [6.188, 8.374, 7.874], [5.011, 3.895, 6.036], [3.688, 1.844, 9.968], [1.933, 5.286, 11.849], [4.231, 1.164, 11.412], [9.232, 0.253, 6.085], [7.968, 5.119, 10.908], [5.361, 3.273, 15.221], [0.744, 7.982, 7.646], [3.233, 3.182, 7.855], [9.786, 8.64, 7.557], [1.123, 7.515, 9.178], [7.53, 5.58, 7.878], [8.826, 3.444, 6.664], [0.48, 1.343, 7.702], [0.002, 1.269, 6.143], [3.533, 9.895, 5.293], [2.901, 5.731, 10.562], [3.462, 3.5, 6.256], [7.404, 2.807, 6.192], [4.726, 8.61, 7.257], [8.807, 0.345, 8.704], [3.287, 2.171, 5.349], [4.048, 2.282, 15.403], [3.953, 1.818, 8.404], [0.167, 2.601, 12.878], [2.821, 0.724, 5.896], [1.329, 3.945, 11.018], [9.991, 2.781, 5.736], [5.66, 1.853, 11.69], [9.069, 2.975, 8.206], [9.137, 8.934, 15.042], [6.768, 6.92, 7.456], [9.789, 1.638, 8.763], [0.836, 6.633, 6.716], [10.496, 0.927, 16.381], [7.237, 9.408, 7.21], [4.607, 10.142, 11.06], [10.3, 1.942, 10.255], [9.29, 4.235, 11.201], [3.229, 7.18, 5.642], [1.272, 0.677, 5.382], [6.674, 2.496, 15.75], [4.194, 3.705, 18.104], [6.093, 8.558, 9.479], [0.934, 9.068, 19.78], [8.943, 5.461, 20.09], [9.359, 1.949, 19.958], [10.106, 5.404, 23.658], [2.049, 5.41, 23.697], [7.617, 3.662, 21.889], [4.247, 0.25, 16.103], [0.901, 0.155, 23.278], [8.426, 0.028, 18.193], [10.144, 3.654, 21.7], [2.05, 8.904, 23.697], [6.208, 5.439, 19.782], [4.851, 5.416, 23.639], [10.002, 0.058, 19.528], [3.482, 8.909, 22.163], [10.312, 3.785, 19.564], [2.549, 4.754, 18.398], [3.625, 8.835, 19.972], [4.852, 1.915, 23.64], [7.85, 2.622, 12.996], [10.143, 7.156, 21.701], [4.892, 7.161, 21.68], [0.594, 0.223, 17.732], [5.522, 7.053, 15.012], [8.734, 5.412, 22.185], [6.976, 3.543, 18.249], [8.734, 1.912, 22.185], [0.902, 7.157, 23.279], [7.62, 7.164, 21.889], [6.142, 0.164, 23.272], [4.851, 8.913, 23.637], [2.322, 8.932, 18.252], [0.903, 3.656, 23.28], [2.363, 0.156, 21.879], [4.891, 3.659, 21.684], [0.91, 1.908, 15.481], [8.842, 7.16, 18.079], [3.535, 7.124, 17.967], [6.144, 3.663, 23.272], [6.331, 1.564, 19.433], [8.876, 8.867, 19.991], [7.291, 5.414, 23.702], [3.91, 1.896, 20.138], [2.366, 3.659, 21.882], [10.107, 8.912, 23.657], [7.566, 8.758, 18.034], [6.072, 8.799, 19.334], [2.053, 1.905, 23.697], [3.653, 5.435, 20.059], [6.144, 7.164, 23.269], [7.783, 8.802, 15.965], [5.896, 0.149, 17.283], [4.912, 7.03, 19.512], [7.737, 5.369, 18.407], [5.159, 4.775, 15.903], [3.483, 1.908, 22.165], [7.294, 1.915, 23.707], [7.616, 0.165, 21.89], [5.332, 3.433, 19.626], [7.291, 8.915, 23.703], [3.482, 5.411, 22.165], [4.844, 0.181, 19.515], [2.363, 7.159, 21.878], [8.734, 8.914, 22.183], [0.976, 5.569, 19.577], [9.498, 4.41, 17.835], [6.191, 6.768, 17.578], [4.89, 0.162, 21.684], [10.111, 1.906, 23.653], [10.142, 0.152, 21.698], [10.364, 7.264, 19.548], [7.309, 1.679, 17.56], [10.306, 5.94, 16.448], [0.875, 7.572, 17.745], [9.944, 10.29, 15.333], [3.287, 6.923, 15.808], [3.434, 0.166, 18.075], [6.339, 8.672, 13.764], [2.999, 9.064, 16.138], [9.162, 1.874, 16.624], [2.707, 3.88, 9.682], [5.129, 10.147, 14.507], [9.188, 2.978, 14.599], [7.738, 5.508, 16.085], [8.543, 8.755, 13.527], [2.229, 2.737, 13.922], [9.647, 6.643, 13.18], [9.978, 4.948, 14.498], [5.851, 5.989, 12.166], [1.991, 5.325, 16.495]]}, "structure_after_r2SCAN": {"cell_angstrom": [10.5, 10.5, 29.0], "elements": "Si O O O O O Si O O O O O Si Si O Si O O O Si O O O Si O Si Si Si O O Si Si O Si Si Si O O O Si Si O Si O O Si O O O O O Si O Si O O O O Si O Si O Si O O O O O O O O O O O O O O O Hf Hf O O O O O Hf Hf Hf Hf O O O O O O O Hf O Hf Hf O Hf O Hf Hf O O O O O Hf O O O O O O Hf O O O Hf O O Hf Hf O Hf O O Hf O Hf Hf O Hf O O O O O O Hf Hf Gd O O Gd O Gd O O Li O Gd O O Gd Gd O Li O", "tags": "110111110011111110000100100001110110001000001000001010101010001011100111111222121221212111212211212222212221112112122112121111122212212211122211111111111111111111", "positions_angstrom": [[10.521, 3.034, 11.504], [1.124, 6.591, 11.929], [5.498, 1.942, 7.862], [5.35, 7.722, 11.866], [6.798, 3.932, 10.932], [3.517, 8.041, 9.894], [2.576, 6.841, 9.478], [1.765, 2.777, 18.339], [8.62, 5.064, 6.762], [3.021, 6.167, 8.069], [3.197, 1.584, 12.506], [5.73, 3.579, 13.333], [4.852, 8.579, 10.615], [6.606, 2.828, 12.147], [3.06, 5.175, 13.2], [6.594, 5.791, 15.578], [7.747, 6.082, 11.975], [2.45, 4.68, 5.86], [6.457, 4.384, 8.091], [3.416, 8.642, 6.323], [3.221, 0.674, 7.502], [8.195, 5.699, 9.361], [1.993, 8.897, 7.119], [6.089, 3.212, 7.04], [10.324, 7.361, 14.844], [8.752, 9.887, 7.384], [2.376, 6.126, 6.554], [6.188, 8.374, 7.874], [5.011, 3.895, 6.036], [3.685, 1.834, 9.964], [2.133, 5.378, 11.904], [4.216, 1.117, 11.412], [9.232, 0.253, 6.085], [8.023, 4.997, 10.824], [5.559, 3.097, 14.929], [0.744, 7.982, 7.646], [3.233, 3.182, 7.855], [9.786, 8.64, 7.557], [1.09, 7.464, 9.165], [7.53, 5.58, 7.878], [8.826, 3.444, 6.664], [0.48, 1.343, 7.702], [0.002, 1.269, 6.143], [3.533, 9.895, 5.293], [2.928, 5.571, 10.455], [3.462, 3.5, 6.256], [7.404, 2.807, 6.192], [4.726, 8.61, 7.257], [8.807, 0.345, 8.704], [3.287, 2.171, 5.349], [4.237, 2.183, 15.094], [3.953, 1.818, 8.404], [0.126, 2.277, 12.902], [2.821, 0.724, 5.896], [1.49, 3.868, 11.465], [9.991, 2.781, 5.736], [5.745, 1.635, 11.527], [9.069, 2.975, 8.206], [9.452, 8.714, 14.683], [6.768, 6.92, 7.456], [9.789, 1.638, 8.763], [0.836, 6.633, 6.716], [10.824, 0.602, 15.996], [7.237, 9.408, 7.21], [4.426, 10.063, 11.061], [10.399, 2.024, 10.21], [9.473, 4.301, 11.247], [3.229, 7.18, 5.642], [1.272, 0.677, 5.382], [6.909, 2.342, 15.418], [4.567, 3.308, 17.673], [6.038, 8.596, 9.467], [1.25, 8.705, 19.35], [9.259, 5.058, 19.641], [9.674, 1.599, 19.512], [10.443, 5.05, 23.2], [2.386, 5.056, 23.239], [7.954, 3.308, 21.431], [4.252, 0.124, 15.728], [1.238, -0.199, 22.82], [8.621, -0.296, 17.864], [10.48, 3.3, 21.242], [2.387, 8.55, 23.239], [6.528, 5.148, 19.302], [5.188, 5.062, 23.181], [10.283, -0.293, 19.102], [3.818, 8.555, 21.704], [10.608, 3.402, 19.092], [2.915, 4.321, 17.988], [3.967, 8.483, 19.533], [5.189, 1.561, 23.182], [7.99, 2.378, 12.742], [10.48, 6.802, 21.243], [5.229, 6.807, 21.222], [0.783, -0.164, 17.365], [5.882, 6.817, 14.533], [9.071, 5.058, 21.727], [7.325, 3.203, 17.871], [9.07, 1.558, 21.726], [1.238, 6.803, 22.821], [7.956, 6.81, 21.431], [6.479, -0.19, 22.814], [5.188, 8.559, 23.178], [2.683, 8.556, 17.822], [1.24, 3.302, 22.821], [2.7, -0.198, 21.421], [5.228, 3.305, 21.226], [1.503, 1.501, 15.406], [9.236, 6.754, 17.66], [3.922, 6.77, 17.508], [6.48, 3.309, 22.814], [6.641, 1.237, 19.054], [9.201, 8.468, 19.528], [7.628, 5.06, 23.244], [4.229, 1.576, 19.694], [2.702, 3.305, 21.424], [10.443, 8.558, 23.198], [7.952, 8.357, 17.678], [6.367, 8.467, 18.817], [2.39, 1.551, 23.239], [3.98, 5.076, 19.609], [6.48, 6.81, 22.811], [8.099, 8.662, 15.632], [5.947, 0.095, 16.884], [5.21, 6.716, 19.067], [8.07, 5.018, 18.003], [5.43, 4.628, 15.58], [3.82, 1.554, 21.707], [7.631, 1.561, 23.249], [7.952, -0.189, 21.432], [5.682, 3.099, 19.212], [7.628, 8.561, 23.245], [3.818, 5.057, 21.706], [5.12, -0.117, 19.045], [2.7, 6.805, 21.419], [9.07, 8.56, 21.725], [1.252, 5.196, 19.002], [9.756, 3.991, 17.331], [6.685, 6.475, 17.083], [5.227, -0.192, 21.225], [10.448, 1.552, 23.195], [10.478, -0.202, 21.24], [10.738, 6.939, 19.129], [7.546, 1.319, 17.188], [10.749, 5.608, 16.127], [1.27, 7.221, 17.32], [10.382, 9.991, 14.892], [3.584, 6.559, 15.256], [3.601, -0.14, 17.715], [6.621, 8.65, 13.464], [3.267, 8.754, 15.752], [9.424, 1.482, 16.165], [2.721, 3.678, 9.881], [5.314, 10.072, 14.242], [9.078, 2.979, 14.508], [8.057, 5.155, 15.364], [8.844, 8.565, 13.178], [2.183, 2.937, 13.932], [9.755, 6.372, 12.934], [10.607, 4.626, 14.131], [5.805, 5.874, 12.437], [2.392, 4.823, 16.077]]}, "run_times": ["melt and quench of 2 cells with the learned potential PET-MAD, 64 runs (162 atoms): 2,185 to 7,418 s each on 4 vCPUs (AMD EPYC, Intel Xeon).", "r²SCAN relaxation in VASP, 126 runs (162 atoms): 1,263 to 5,955 s each on 16 vCPUs (AMD EPYC, Intel Xeon).", "HSE06 single point in VASP, 4 runs (162 atoms): 1,555 to 2,656 s each on 16 vCPUs (AMD EPYC)."]}